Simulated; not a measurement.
{"formula": "KB5O7(OH)2", "space_group": "P2_1/c", "property": "elastic stiffness", "method": {"name": "r²SCAN, from the stresses under strains of about 1% with the atoms relaxed, at 0 K", "program": "dft", "known_error": "In our tests of r²SCAN on semiconductors and insulators without moments, the bulk modulus was typically 6% from the measured one (167 crystals), and the shear modulus 4%, mostly too high (57)."}, "notes": ["The constants are the independent ones, in Voigt's notation, with x along a and y in the plane of a and b.", "The first three moduli are a polycrystal's, as Hill's means of Reuss's and Voigt's bounds, and they give the sound speeds and the Debye temperature. The hydrostatic bulk modulus is a single crystal's, in the limit of zero pressure. The minimum conductivity is Cahill's estimate of what vibrations alone would carry in the same solid fully disordered, at high temperature, and isn't the crystal's.", "An elastically stable crystal can still have unstable vibrations.", "The remaining notes are on the crystal's structure and ground state.", "The gap in r²SCAN is typically 20 to 30% too narrow, by our tests."], "caution": "Some of these results are doubtful; see the notes after them.", "structure": {"cell": {"a": 7.676, "b": 9.05, "c": 12.277, "beta": 119.14}, "sites": [["K", "4e", 0.1517, 0.0761, 0.2654], ["H", "4e", 0.1929, 0.0895, 0.027], ["H", "4e", 0.4492, 0.5778, 0.6444], ["B", "4e", 0.0191, 0.7482, 0.536], ["B", "4e", 0.2587, 0.5634, 0.0751], ["B", "4e", 0.2785, 0.7028, 0.2533], ["B", "4e", 0.38, 0.6491, 0.4727], ["B", "4e", 0.4545, 0.1577, 0.5719], ["O", "4e", 0.0869, 0.7324, 0.6601], ["O", "4e", 0.0989, 0.6467, 0.9906], ["O", "4e", 0.1324, 0.1665, 0.0532], ["O", "4e", 0.2505, 0.6311, 0.3505], ["O", "4e", 0.3154, 0.0466, 0.5208], ["O", "4e", 0.3516, 0.5912, 0.198], ["O", "4e", 0.3572, 0.5623, 0.5565], ["O", "4e", 0.4242, 0.6748, 0.805], ["O", "4e", 0.4685, 0.2467, 0.4842]], "relaxed_in": "r²SCAN", "starting_structure": "a measured one from the Crystallography Open Database"}, "values": {"bulk_modulus_GPa": 36.9, "shear_modulus_GPa": 16.7, "young_modulus_GPa": 43.4, "poisson_ratio": 0.3, "elastically_stable": true, "elastic_constants_GPa": {"C11": 46.3, "C12": 48.5, "C13": 17.0, "C22": 74.1, "C23": 10.0, "C33": 70.0, "C44": 12.9, "C55": 12.8, "C66": 46.9, "C15": 1.5, "C25": -1.3, "C35": -2.3, "C46": 0.7}, "density_g_per_cm3": 2.13, "hydrostatic_bulk_modulus_GPa": 35.8, "bulk_modulus_bounds_GPa": [35.8, 37.9], "shear_modulus_bounds_GPa": [11.1, 22.2], "universal_anisotropy_index": 5.0, "bulk_over_shear_modulus": 2.21, "young_moduli_along_x_y_z_GPa": [12.4, 21.5, 60.0], "linear_compressibilities_along_x_y_z_per_TPa": [16.5, 1.34, 10.1], "longitudinal_sound_speed_km_per_s": 5.26, "transverse_sound_speed_km_per_s": 2.79, "mean_sound_speed_km_per_s": 3.12, "debye_temperature_K": 419, "minimum_lattice_thermal_conductivity_W_per_m_K": 1.2}, "ground_state": {"method": "r²SCAN", "program": "dft", "energy_above_hull_meV_per_atom": 0, "magnetic_order": "none"}, "notes_on_the_results": {"notes": ["The crystal is so anisotropic that its polycrystal's shear modulus, and what follows from that, is only a rough guide."]}, "run_times": {"this_property": ["r²SCAN relaxation in a fixed cell for the elastic constants, 9 runs (68 atoms, 24 k-points): from 24 s (7 steps) to 66 s (8 steps) on 16 vCPUs, summing to 7.2 min."]}}